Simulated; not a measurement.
{"formula": "CoZr2S4", "space_group": "Cm", "property": "phonon spectrum", "method": {"name": "harmonic phonons by finite displacements in r²SCAN", "program": "The DFT code for the forces and phonopy 4.13 for the dynamical matrices, with our own scripts for the force constants, their interpolation and the sums", "known_error": "In our tests of r²SCAN on magnetic insulators, mostly with a U, the highest optical frequency at Γ, without any longitudinal shift, was typically 1% from the measured one and at worst 35% (17 crystals), and the entropy, which lacks the spins' part, up to 22% too low (4). Those tests had phonopy's usual interpolation, and not this one, which hasn't been tested against measurement. It's least sure for the softest sound waves, which it can make too stiff or too soft, and so for the displacements, above all in layers, chains or molecules."}, "notes": ["The force constants are from frozen waves at 8 distinct wavevectors, on a superlattice that is at least 12 Å across.", "In its magnetic state the force constants repeat in a cell 2 times the primitive one, in which modes are counted.", "The modes are counted in a larger cell than the crystal's primitive one, and each wave holds several of the crystal's own. So Γ, the zone's boundary and a wave that doubles the cell are here the larger cell's, and no frequency counts as the crystal's value at one of those.", "The sums over the modes are given whether or not the crystal survives to each temperature, and leave out anharmonicity, thermal expansion and the spins' part.", "An instability between the calculated wavevectors could be missed, as could a weak one to a uniform strain.", "The Debye temperature is that of a Debye spectrum with the same mean frequency, and can lie far from the usual one, which rests on the sound waves.", "Wavevectors q are in the reciprocal axes of the conventional cell.", "The remaining notes are on the crystal's structure and ground state.", "r²SCAN's large moments can open a gap in a chalcogenide or pnictide of Fe, Co or Ni that is really a metal, as FeSe is, though a real gap may also be over twice as wide.", "r²SCAN can choose the wrong magnetic order, or give one to a crystal that really has none.", "r²SCAN puts the magnetic metals Cr, Fe and Co too low in energy beside many of their compounds, so this crystal's energy above the hull may be too high."], "caution": "Some of these results are doubtful; see the notes after them.", "structure": {"cell": {"a": 13.263, "b": 3.669, "c": 6.32, "beta": 117.77}, "sites": [["Co", "2a", 0, 0, 0], ["Zr", "2a", 0.1778, 0, 0.4995], ["Zr", "2a", 0.6751, 0, 0.0109], ["S", "2a", 0.0517, 0, 0.7096], ["S", "2a", 0.3036, 0, 0.2956], ["S", "2a", 0.5441, 0, 0.2108], ["S", "2a", 0.8033, 0, 0.7916]], "relaxed_in": "r²SCAN", "starting_structure": "a calculated one from the Materials Project"}, "values": {"has_imaginary_modes": false, "highest_frequency_cm-1": 423, "dispersion_in_the_larger_cell_cm-1": {"(ζ, 0, 0)": {"ζ = 0": [0, 0, 0, 75, 100, 109, 110, 120, 128, 143, 145, 148, 153, 157, 163, 170, 187, 209, 214, 229, 239, 242, 243, 248, 252, 261, 267, 270, 279, 286, 291, 300, 309, 319, 327, 337, 346, 352, 361, 370, 378, 416], "ζ = 1/2*": [34, 36, 61, 77, 102, 109, 112, 122, 127, 141, 144, 146, 152, 157, 163, 175, 186, 203, 212, 229, 237, 240, 245, 249, 252, 264, 266, 271, 277, 285, 291, 298, 306, 319, 330, 339, 347, 352, 364, 371, 379, 416], "ζ = 1": [42, 47, 54, 101, 103, 111, 116, 123, 128, 137, 139, 143, 151, 156, 167, 178, 184, 191, 212, 229, 237, 242, 243, 248, 251, 264, 268, 272, 276, 284, 289, 297, 304, 319, 333, 343, 346, 352, 369, 371, 379, 416]}, "(0, ζ, 0)": {"ζ = 0": [0, 0, 0, 75, 100, 109, 110, 120, 128, 143, 145, 148, 153, 157, 163, 170, 187, 209, 214, 229, 239, 242, 243, 248, 252, 261, 267, 270, 279, 286, 291, 300, 309, 319, 327, 337, 346, 352, 361, 370, 378, 416], "ζ = 1/2*": [34, 36, 61, 77, 102, 109, 112, 122, 127, 141, 144, 146, 152, 157, 163, 175, 186, 203, 212, 229, 237, 240, 245, 249, 252, 264, 266, 271, 277, 285, 291, 298, 306, 319, 330, 339, 347, 352, 364, 371, 379, 416], "ζ = 1": [42, 47, 54, 101, 103, 111, 116, 123, 128, 137, 139, 143, 151, 156, 167, 178, 184, 191, 212, 229, 237, 242, 243, 248, 251, 264, 268, 272, 276, 284, 289, 297, 304, 319, 333, 343, 346, 352, 369, 371, 379, 416]}, "(0, 0, ζ)": {"ζ = 0": [0, 0, 0, 75, 100, 109, 110, 120, 128, 143, 145, 148, 153, 157, 163, 170, 187, 209, 214, 229, 239, 242, 243, 248, 252, 261, 267, 270, 279, 286, 291, 300, 309, 319, 327, 337, 346, 352, 361, 370, 378, 416], "ζ = 1/4*": [48, 52, 75, 79, 100, 107, 110, 115, 126, 137, 143, 145, 155, 158, 164, 175, 190, 206, 211, 234, 237, 239, 244, 248, 254, 261, 265, 269, 279, 286, 294, 298, 310, 322, 329, 339, 346, 350, 361, 370, 376, 416], "ζ = 1/2": [73, 75, 82, 98, 100, 105, 111, 120, 122, 132, 138, 143, 152, 156, 165, 182, 190, 197, 209, 231, 234, 239, 247, 251, 254, 260, 268, 271, 280, 287, 294, 297, 311, 327, 332, 341, 346, 350, 360, 371, 372, 415]}}, "density_of_states": {"bin_width_cm-1": 25, "percent_of_modes": [0, 1, 3, 6, 9, 9, 8, 5, 2, 11, 12, 9, 5, 8, 7, 2, 2]}, "mean_frequency_cm-1": 226, "mean_frequency_by_element_cm-1": {"Co": 176, "Zr": 159, "S": 272}, "debye_temperature_of_the_mean_frequency_K": 434, "widest_gap_cm-1": 27, "branch_groups": [{"branches": 33, "range_cm-1": [0, 311], "kinetic_energy_percent": {"S": 50, "Zr": 34, "Co": 16}}, {"branches": 8, "range_cm-1": [318, 388], "kinetic_energy_percent": {"S": 84}}, {"branches": 1, "range_cm-1": [415, 423], "kinetic_energy_percent": {"S": 84, "Co": 15}}], "zero_point_energy_meV_per_atom": 42.0, "vibrational_free_energy_meV_per_atom": {"50 K": 42, "100 K": 39, "200 K": 26, "298 K": 2, "600 K": -110, "1000 K": -318}, "vibrational_entropy_J_per_K_mol_atoms": {"50 K": 1.9, "100 K": 7.4, "200 K": 18.5, "298 K": 27.0, "600 K": 43.4, "1000 K": 55.9}, "isochoric_heat_capacity_J_per_K_mol_atoms": {"50 K": 4.4, "100 K": 11.9, "200 K": 19.7, "298 K": 22.3, "600 K": 24.2, "1000 K": 24.7}, "isochoric_specific_heat_at_298_K_J_per_g_K": 0.423, "mean_on_site_force_constant_N_per_m": {"Co": 132, "Zr": 166, "S": 152}, "rms_displacement_along_one_axis_at_298_K_Å": {"Co": 0.088, "Zr": 0.079, "S": 0.081}, "rms_displacement_along_one_axis_at_0_K_Å": {"Co": 0.045, "Zr": 0.038, "S": 0.048}, "rms_displacement_by_axis_at_298_K_Å": {"Co": {"a": 0.085, "b": 0.094, "c": 0.085}, "Zr": {"a": 0.084, "b": 0.076, "c": 0.075}, "S": {"a": 0.08, "b": 0.081, "c": 0.08}}}, "ground_state": {"method": "r²SCAN", "program": "dft", "energy_above_hull_meV_per_atom": 43, "magnetic_order": "ferromagnetic", "kind_of_order_is_decided_in_this_method": false}, "notes_on_the_results": {"notes": ["For the interpolation, each force constant is shared among its pair's periodic images, with weights that fall as the seventh power of their distance, and the shares are then adjusted to meet Born and Huang's conditions of rotational invariance and zero stress. That leaves the modes at the superlattice's own wavevectors as they were calculated.", "With so small a gap the electrons are smeared by 0.15 eV, as a metal's are, which can put some of them across it.", "The band gap in r²SCAN is too small for Born charges, so the LO–TO splitting is left out near Γ, and the top of each band of modes may be too low. So may the highest frequency, and any gap between the bands may be too wide or not be real.", "At Γ the optical modes are at 75, 100, 109, 110, 120, 128, 143, 145, 148, 153, 157, 163, 170, 187, 209, 214, 229, 239, 242, 243, 248, 252, 261, 267, 270, 279, 286, 291, 300, 309, 319, 327, 337, 346, 352, 361, 370, 378 and 416 cm⁻¹.", "On the zone's boundary, where a wave doubles the cell, the lowest mode at each point is 42 cm⁻¹ at q = (1, 0, 0), 61 cm⁻¹ at q = (1/4, 1/4, 0), 61 cm⁻¹ at q = (1, 0, −1/2), 69 cm⁻¹ at q = (1/4, 1/4, −1/2), 69 cm⁻¹ at q = (3/4, 1/4, 0), 73 cm⁻¹ at q = (0, 0, 1/2) and 81 cm⁻¹ at q = (3/4, 1/4, −1/2). The softest has 48% of its kinetic energy on Zr, 29% on S and 23% on Co. Co moves furthest.", "The forces are those of its calculated ferromagnetic order at 0 K.", "The dispersion's lines are in the reciprocal axes of the conventional cell, and run from Γ up to the wave that doubles the cell in which modes are counted, so each point also has the modes that are folded onto it. A point with * is interpolated, which is least sure for the lowest branches, and can make a real mode imaginary, or an imaginary one real. The moments make some equivalent directions unlike. Each line is only one of those, and its indices don't say which. Without the LO–TO splitting, its longitudinal modes may be too low at ζ = 0, and any interpolated point is less sure.", "The remaining notes are on the crystal's structure and ground state.", "The magnetic order is undecided, since an order that lay near or below parallel spins in rougher runs has no final run on this structure.", "A distortion to a lower symmetry strains the crystal by up to 0.3% and shifts atoms by up to 0.07 Å, which is averaged out in the structure that is given."]}, "run_times": {"this_property": ["r²SCAN single point, 379 runs (spin-polarised): from 33 s (14 atoms, 192 k-points) to 3.7 min (28 atoms, 96 k-points) on 16 vCPUs, summing to 13 h.", "phonopy, phonon spectrum and thermal properties from given force constants (14 atoms): 3 s on 4 vCPUs (AMD EPYC).", "phonopy, phonon spectrum and thermal properties from given force constants (14 atoms): 4 s on 1 vCPU (Intel Xeon).", "phonopy, phonon density of states from given force constants (14 atoms): 1 s on 1 vCPU (Intel Xeon).", "phonopy, phonon dispersion from given force constants (14 atoms): 1 s on 1 vCPU (Intel Xeon).", "Together these used 211 vCPU-hours."]}}